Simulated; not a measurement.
{"formula": "Sc4MnZn3", "space_group": "P4/mmm", "property": "Bader charges", "method": {"name": "r²SCAN, with Bader's analysis of the density", "program": "our DFT code", "known_error": "In our tests on over 100 crystals, our DFT code's and VASP's mean charges of an element differed by 0.01 e in the median, and by about 0.3 e at most, in perchlorates, where our DFT code's match a calculation with all the electrons."}, "notes": ["Sites are numbered by element in the order of the structure's list, and are given only where an element's atoms differ by 0.05 e or more.", "A Bader charge is not an oxidation state: in a salt it's usually smaller, and in an alloy it also counts how the atoms share the space.", "Our own script averages the atoms' charges, and gives any maximum of the density on a bond between two like atoms of a non-metal or metalloid to those atoms.", "Electrons between the atoms, as in an electride, count as an atom's unless the density has a maximum there.", "The remaining notes are on the crystal's structure and ground state.", "r²SCAN can give a metal moments that are too large, or that the real one lacks, and can choose the wrong order."], "caution": "The crystal's structure or ground state is in some doubt; see the notes after the results.", "structure": {"cell": {"a": 3.341, "c": 13.42}, "sites": [["Sc", "2g", 0, 0, 0.1268], ["Sc", "2g", 0, 0, 0.3759], ["Mn", "1c", 0.5, 0.5, 0], ["Zn", "1d", 0.5, 0.5, 0.5], ["Zn", "2h", 0.5, 0.5, 0.2511]], "relaxed_in": "r²SCAN", "starting_structure": "a calculated one from the Alexandria database"}, "values": {"mean_charges_e": {"Sc": 1.41, "Mn": -1.32, "Zn": -1.43}, "charges_of_unlike_sites_e": {"Sc1": 1.36, "Sc2": 1.45}, "mean_basin_volumes_Å3": {"Sc": 12.5, "Mn": 25.4, "Zn": 24.8}}, "ground_state": {"method": "r²SCAN", "program": "our DFT code", "energy_above_hull_meV_per_atom": 22, "magnetic_order": "ferromagnetic", "kind_of_order_is_decided_in_this_method": false}, "notes_on_the_results": {"notes": ["The remaining notes are on the crystal's structure and ground state.", "The magnetic order is undecided, since the lowest states are too close to rank with confidence."]}, "run_times": {"this_property": ["Our DFT code, r²SCAN single point with Bader charges (8 atoms, 576 k-points, spin-polarised): 83 s on 4 vCPUs (AMD EPYC)."]}}